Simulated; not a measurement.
{"formula": "Ir4Zn3Si", "space_group": "I4/mmm", "property": "relaxed structure and formation energy", "method": {"name": "r²SCAN", "program": "our DFT code", "known_error": "On alloys and other crystals with few anions or none in our tests, it missed measured formation enthalpies by 0.05 eV per atom and volumes by 1.5% on average. Its competing phases and elements may have used any of our builds. Put on one zero, their energies agreed within 0.13 meV per atom in nine of ten, but about one magnetic run in fifty ended in another state."}, "notes": ["A learned potential took the relaxation's first steps, and DFT finished it. No distortion of lower symmetry was looked for, except any that an order of spins or orbitals brings, so the crystal may be unstable against one.", "The values with spin–orbit coupling rest on a further run, with no atom moved. All the others leave it out. In our tests on six compounds, our DFT code and VASP differed by 0.01 eV per atom on average in the coupling's effect on the formation energy.", "The hull is built from a list of measured and predicted phases of these elements, in the same method. Most of those were relaxed by a learned potential and then loosely by DFT, which in a few left the potential's cell as it was.", "In our tests the cohesive energies of 22 transition metals missed by 0.4 eV per atom on average, and a compound carries its elements' errors in proportion.", "The states at the Fermi level are averaged over about 0.1 eV.", "A label such as Zn1 counts that element's sites, in the structure's order.", "The formation energy is relative to fcc Ir, hcp Zn and diamond Si.", "Our list of phases has no other structure of this formula, so none was compared."], "values": {"formation_energy_eV_per_atom": -0.401, "energy_above_hull_meV_per_atom": 4, "cohesive_energy_eV_per_atom": 5.1, "band_gap_eV": 0.0, "states_at_fermi_level_per_eV_per_atom": 0.23, "unenhanced_sommerfeld_coefficient_mJ_per_K2_per_mol_of_atoms": 0.54, "density_g_per_cm3": 15.53, "volume_Å3_per_atom": 13.27, "magnetic_order": "none", "formation_energy_with_spin_orbit_eV_per_atom": -0.375, "band_gap_with_spin_orbit_eV": 0.0, "states_at_fermi_level_with_spin_orbit_per_eV_per_atom": 0.24, "dimensions_of_bonding": 3, "is_polar": false, "nearest_neighbours_Å": {"Ir–Si": 2.55, "Ir–Zn": 2.55}, "neighbours": {"Ir": "6 Zn (2 at 2.55, 2 at 2.60 and 2 at 2.64 Å), 2 Si at 2.55 Å and 5 Ir (1 at 2.88 and 4 at 2.97 Å)", "Zn1": "8 Ir at 2.55 Å, 4 Si at 2.97 Å and 2 Zn at 2.97 Å", "Zn2": "8 Ir (4 at 2.60 and 4 at 2.64 Å), 5 Zn at 2.97 Å and 1 Si at 3.04 Å", "Si": "8 Ir at 2.55 Å and 6 Zn (4 at 2.97 and 2 at 3.04 Å)"}, "lowest_mixture_of_other_formulas": [{"formula": "Ir3Zn2Si", "space_group": "Cmmm", "share_of_atoms": 0.75, "formation_energy_eV_per_atom": -0.459, "structure_is_from": "Alexandria"}, {"formula": "IrZn", "space_group": "C2/m", "share_of_atoms": 0.25, "formation_energy_eV_per_atom": -0.24, "structure_is_from": "OQMD"}], "energy_above_that_mixture_meV_per_atom": 4}, "structure": {"cell": {"a": 4.203, "c": 12.02}, "sites": [["Ir", "8g", 0, 0.5, 0.12], ["Zn", "2a", 0, 0, 0], ["Zn", "4e", 0, 0, 0.2473], ["Si", "2b", 0, 0, 0.5]], "relaxed_in": "r²SCAN", "before_relaxation": {"source": "a calculated one from the Alexandria database", "space_group": "I4/mmm", "cell": {"a": 4.245, "c": 12.173}, "sites": [["Ir", "8g", 0, 0.5, 0.1197], ["Zn", "2a", 0, 0, 0], ["Zn", "4e", 0, 0, 0.2473], ["Si", "2b", 0, 0, 0.5]]}}, "notes_on_the_results": {"notes": ["The relaxed crystal is itself among the listed phases, one from Alexandria.", "No lower state came from starting with parallel spins."]}, "run_times": {"relaxation_and_ground_state": ["The learned potential PET-MAD, first guess at the structure, which DFT may not use (8 atoms): 11 s on 4 vCPUs (Intel Xeon).", "Our DFT code, r²SCAN single point, 5 runs (8 atoms): from 5 s (100 k-points, spin-polarised) to 11 s (288 k-points, spin-polarised, light settings) on 4 vCPUs, summing to 39 s.", "Our DFT code, r²SCAN relaxation (8 atoms, 400 k-points, 5 steps): 11 s on 4 vCPUs (Intel Xeon).", "Our DFT code, r²SCAN single point with band energies (8 atoms, 400 k-points, bands at 184 k-points): 15 s on 4 vCPUs (Intel Xeon).", "Our DFT code, r²SCAN single point with density of states (8 atoms, 243 k-points, 1,944-point k-mesh for the density of states): 14 s on 4 vCPUs (Intel Xeon).", "Our DFT code, r²SCAN+SOC single point with density of states (8 atoms, 243 k-points, 1,944-point k-mesh for the density of states): 16 s on 16 vCPUs (AMD EPYC).", "Together these used 10 vCPU-minutes."]}}